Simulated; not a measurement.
{"material": "amorphous In₆₃Sn₂₃Si₈W₆ oxide", "nominal_atomic_percent": {"In": 22.95, "O": 63.57, "Si": 2.91, "Sn": 8.38, "W": 2.19}, "how_its_cells_were_made": "The learned potential PET-MAD-S 1.6 cooled 6 melts of about 98 atoms (starting temperature 3600 to 4300 K) at 78 to 95 K/ps, with its pressure corrected to DFT's, to 45% of their starting temperature, and then to 300 K in a few ps. VASP, in r²SCAN+rVV10 without spin, then relaxed each glass's atoms and volume at 0 K. Springs kept the hot anions from pairing. So fast a quench leaves more disorder than a real glass has, and the composition may really crystallise or unmix.", "cell": "Number 5 of 6. One cell's values scatter about the glass's.", "atoms_in_the_cell": {"In": 22, "O": 62, "Si": 2, "Sn": 8, "W": 3}, "structure": {"method": "A learned potential's quench, last relaxed in r²SCAN+rVV10 by our DFT code.", "cubic_cell_side_angstrom": 10.873, "positions_angstrom": {"In": [[1.12, 2.07, 4.79], [6.3, 7.29, 0.07], [4.29, 0.48, 7.01], [1.55, 7.05, 4.2], [10.74, 6.62, 7.92], [0.33, 4.86, 1.95], [3.85, 6.44, 8.99], [6.84, 9.21, 8.21], [0.65, 9.3, 0.85], [5.6, 1.55, 9.66], [8.04, 2.92, 0.29], [8.18, 10.29, 0.57], [2.13, 8.97, 7.11], [5.89, 6.78, 5.22], [5.78, 1.56, 3.22], [9.64, 3.42, 7.87], [8.95, 8.13, 3.28], [2.27, 4.97, 6.72], [9.8, 5.22, 4.87], [6.65, 3.04, 6.39], [2.83, 1.69, 1.41], [2.99, 7.23, 1.48]], "O": [[0.46, 2.82, 6.82], [10.16, 10.45, 10.02], [9.43, 1.4, 1.47], [8.97, 9.54, 4.93], [5.25, 2.81, 4.83], [4.58, 10.71, 3.2], [5.6, 5.44, 3.52], [9.64, 9.19, 1.63], [7.63, 1.08, 4.23], [10.85, 3.57, 3.66], [1.69, 8.63, 2.57], [8.06, 6.42, 4.11], [2.33, 8.52, 10.73], [1.37, 0.35, 0.71], [3.76, 9.78, 5.82], [0.09, 8.69, 8.1], [8.77, 6.62, 8.92], [6.7, 10.66, 6.22], [6.9, 7.47, 7.04], [6.33, 8.64, 4.33], [0.95, 3.06, 0.83], [7.64, 3.97, 8.31], [8.46, 1.87, 6.71], [1.39, 2.09, 9.19], [3.89, 5.93, 5.56], [4.21, 6.09, 0.23], [6.62, 5.42, 1.08], [5.24, 2.17, 7.66], [7.13, 2.85, 2.28], [6.09, 5.94, 9.2], [8.25, 3.77, 4.45], [9.25, 5.36, 6.87], [5.37, 10.56, 8.73], [4.05, 8.25, 3.33], [6.55, 5.14, 6.38], [2.45, 3.66, 5.09], [4.2, 0.59, 0.17], [7.48, 8.8, 10.15], [0.12, 0.37, 7.64], [2.77, 10.36, 8.5], [1.42, 8.9, 5.15], [1.4, 5.75, 0.4], [9.11, 4.33, 1.72], [2.18, 0.88, 3.4], [2.19, 7.0, 7.81], [3.39, 3.25, 10.84], [7.11, 8.02, 2.0], [10.09, 1.13, 4.63], [6.72, 10.61, 2.16], [4.25, 3.16, 2.39], [7.46, 1.01, 10.41], [10.57, 6.54, 3.25], [4.85, 8.17, 9.21], [0.37, 4.76, 8.7], [8.73, 10.11, 7.66], [0.67, 6.03, 5.85], [2.58, 5.65, 2.98], [9.64, 2.71, 9.83], [4.85, 8.69, 0.99], [3.15, 4.55, 8.55], [2.34, 1.26, 6.56], [6.12, 3.35, 10.46]], "Si": [[10.17, 10.08, 8.4], [1.2, 1.59, 7.65]], "Sn": [[9.15, 2.32, 3.28], [2.84, 9.88, 3.98], [1.75, 4.13, 10.03], [10.84, 1.5, 10.8], [3.86, 9.73, 10.07], [4.91, 4.29, 0.77], [4.0, 4.39, 4.13], [7.44, 4.9, 2.85]], "W": [[8.35, 0.2, 5.7], [7.44, 5.81, 7.99], [5.71, 9.11, 2.7]]}}, "density": {"method": "The volume that VASP's r²SCAN+rVV10 gave after the learned potential's quench.", "known_error": "It was 4% from the measured density (root mean square) in 45 oxide glasses and dense films.", "g_per_cm3": 6.56}, "thermal_conductivity": {"method": "Calculated by the harmonic theory of Allen and Feldman, in r²SCAN+rVV10 without spin, by our plane-wave PAW DFT code. That relaxed the cell's atoms again at its volume, to 0.003 eV/Å, and found its force constants by perturbation theory, at 500 eV and Γ. They were interpolated to 4×4×4 wavevectors, with the long-ranged forces of the Born charges. A mode's diffusivity sums its couplings to the others by the heat flux, and we gave that sum's delta function a Gaussian's standard deviation of 1.1 meV, which is four spacings of the lower half of the modes. The modes have Bose–Einstein statistics, and the structure is frozen at every temperature. Anharmonicity, the long free paths of sound waves, any electrons' heat and a film's interfaces are left out.", "known_error": "It usually reads low, and it failed its check on films. For about 55 bulk oxide glasses at room temperature, it gave a median 0.8 of the measured value, and 0.65 to 1.1 for eight in ten. About a quarter of those were measured as diffusivities, which we multiplied by our own heat capacities. For 19 oxide and nitride films the median was 0.8 too, but that range was 0.5 to 1.6, and it predicted the changes between one laboratory's films no better than assuming none. In–Zn and In–Ga–Zn oxides read 0.45 to 0.75, and no oxide of Hf or Zr could be checked. Other temperatures are nearly unchecked, and the cold values can be much lower still, as Si₃N₄'s was at 100 K.", "at_300_k_w_per_m_k": 0.695, "along_x_y_and_z_at_300_k_w_per_m_k": [0.702, 0.682, 0.7], "by_temperature_w_per_m_k": {"100 K": 0.382, "150 K": 0.505, "200 K": 0.592, "250 K": 0.653, "300 K": 0.695, "400 K": 0.746, "500 K": 0.774, "600 K": 0.791}}, "dielectric_response": {"method": "Perturbation theory in r²SCAN+rVV10 by our DFT code, on a shifted 2×2×2 mesh, with the ions' part from the harmonic modes at Γ. One soft mode can dominate that part in a cell.", "known_error": "These weren't themselves checked against measurements. In 356 oxide cells both constants were a median 2% above those of a method in VASP, whose static constant erred by about 25% against measured oxides. That one was 1.6 to 1.8 times too high for five of nine films with much La or Zr, and only 0.4 to 0.6 of the four highest measured constants, those of Nb₂O₅, SrTa₂O₆, LaLuO₃ and a bismuth borate.", "electronic_dielectric_constant": 4.25, "static_dielectric_constant": 15.5, "mean_born_charges_e": {"In": 3.35, "O": -2.11, "Si": 3.54, "Sn": 4.0, "W": 6.05}}, "run_times": ["r²SCAN+rVV10 relaxation, perturbation theory with a field and Allen–Feldman sums in our DFT code (97 atoms): 595 s on 16 vCPUs (AMD EPYC)."]}